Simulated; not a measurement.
{"material": "amorphous SiO₂/largely crystalline HfO₂ with an oxide layer of 75% Lu and 25% Ti", "family": "dipole layers between amorphous silica and largely crystalline hafnia", "design": {"dopant": "Lu", "codopant": "Ti", "share": 25}, "added_cations_1e14_per_cm2": {"Lu": 5.44, "Ti": 1.81}, "method": "Learned potentials made this structure. NEP89 quenched the two films, and PET-MAD relaxed them, and then, with every mass set to 25 u, melted the middle of the stack at 5000 K, held it at 3200 K for 4.5 ps, cooled it to 1400 K in 9 ps and then to 100 K, and relaxed it. r²SCAN at 500 eV (PAW, Γ point, dipole correction) then relaxed it for up to 12 steps, towards 0.12 eV/Å. Atoms tagged 0 stayed where the potentials put them, and those tagged 2 moved as one body. The undoped stacks' and crystalline oxides' values were calculated beforehand in the DFT code, with the same PAW files. A threshold shift is the vacuum step of a blank, which is the same stack with a layer of HfO₂, less this stack's.", "check_against_measurements": "This method missed its check: for six elements, differences between mean shifts were 0.32 V off, where 0.25 was allowed and predicting no change gives 0.44. That supports a large change's direction, and not its size. The other quantities are unchecked. No measured shift was compared for Lu. Measured with Ti alone, in other stacks: about +0.25 V for 1 nm of its oxide (Maeng et al., Applied Physics Letters 96, 082905, 2010).", "limits": "There is no silicon channel, gate metal or fixed charge, and the layer was put at the interface by hand. The potentials have no explicit long-range electrostatics. PET-MAD's energies favour large dipoles more than r²SCAN's do, so it probably exaggerates differences between layers. The slab's free faces can set its gap. The melt's height is fixed by an assumed volume for each oxide, which the added thickness mostly repeats.", "note": "This is one small glass. Its step scatters from glass to glass by 0.6 to 1.2 V, depending on the layer, so only the mean of many is a prediction. A state's shares are as the DFT code divides it among the atoms, and another division would give other shares.", "zero_of_the_shifts": "The blank only adds HfO₂ to HfO₂, which should shift nothing, yet its vacuum step lies 0.26 ± 0.05 V from that of the stack with no layer, for an unknown cause. So the zero of these shifts is unsure by about that much, and those from the blank were mostly more negative than the measured ones. This layer's mean shift is negative from the blank and positive from the stack with no layer, so the calculation doesn't show which way it moves a threshold.", "threshold_shift_of_all_cells_V": {"mean": -0.221, "standard_error": 0.071, "cells": 128, "mean_from_the_stack_with_no_layer": 0.044}, "r2SCAN": {"vacuum_step_hafnia_less_silica_eV": -0.939, "slab_gap_eV": 3.165, "highest_filled_state_shares": {"Si": 0.0, "O": 0.96, "Hf": 0.04, "Lu": 0.0, "Ti": 0.0}, "lowest_empty_state_shares": {"Si": 0.01, "O": 0.24, "Hf": 0.01, "Lu": 0.02, "Ti": 0.72}, "threshold_shift_V": -0.466, "largest_force_left_eV_per_angstrom": 0.113, "dopants": {"Lu": {"effective_coordination_number": 4.71, "oxygen_bond_angstrom": 2.183, "share_of_its_oxygens_on_Si": 0.52, "share_of_its_oxygens_on_Hf": 0.65}, "Ti": {"effective_coordination_number": 3.65, "oxygen_bond_angstrom": 1.808, "share_of_its_oxygens_on_Si": 0.38, "share_of_its_oxygens_on_Hf": 0.5}}, "Si_O_Si_bridges": 39, "oxygens_on_one_Si": 18, "O_O_bonds": 0}, "structure_from_the_learned_potentials": {"cell_angstrom": [10.5, 10.5, 29.0], "elements": "Si O Si O O Si Si O Si O O O O Si O Si O O O O Si O Si O O Si Si Si O O O O Si O O Si O O O Si O O O Si O Si O O O O O O O Si Si O O O O O O O Si Si Si O Si O O Si O O O Hf O O O Hf Hf O Hf O O O O O O O O O O Hf O O O Hf O O O Hf O O O O O Hf O O O Hf O Hf O Hf Hf O Hf O O O O O Hf Hf O Hf Hf O O O Hf O Hf Hf O O Hf O O O Hf O Hf Hf O O Lu O O Ti O O Lu O O Lu Lu Ti O O Lu Lu O O O", "tags": "000011000110111111111010000111101010110101001101010011001110000000001100122111212212122122211111112122112221221221221211122211112212211221222111111111111111111111111", "positions_angstrom": [[4.75, 7.036, 8.676], [2.42, 5.132, 5.93], [0.911, 1.338, 6.195], [9.968, 1.146, 5.426], [0.377, 9.94, 11.916], [7.342, 5.665, 9.31], [4.015, 5.354, 6.307], [6.361, 6.863, 8.886], [9.177, 10.267, 5.859], [10.296, 8.057, 9.948], [6.019, 9.959, 11.861], [8.077, 5.046, 8.028], [0.671, 4.66, 12.5], [2.992, 0.079, 14.486], [7.058, 5.097, 12.725], [0.537, 5.922, 16.085], [2.538, 4.774, 10.682], [0.829, 6.95, 14.906], [4.32, 0.636, 9.154], [2.177, 8.996, 9.329], [1.516, 4.708, 9.403], [4.184, 5.686, 7.916], [3.004, 10.382, 9.885], [8.884, 2.545, 8.14], [4.571, 6.675, 5.519], [6.017, 2.934, 6.282], [1.333, 4.062, 6.523], [7.36, 10.419, 11.038], [8.901, 7.726, 12.369], [6.014, 2.672, 11.997], [3.567, 10.191, 11.424], [9.097, 10.41, 7.499], [10.284, 3.606, 11.536], [2.568, 8.235, 5.538], [3.138, 4.914, 13.305], [8.727, 3.839, 7.167], [0.451, 4.385, 15.419], [6.915, 1.009, 9.883], [7.56, 3.459, 6.078], [8.905, 7.862, 10.724], [10.188, 4.301, 6.53], [6.688, 4.463, 10.187], [1.618, 2.688, 5.689], [0.97, 7.788, 8.891], [1.368, 6.254, 8.967], [0.484, 0.754, 11.055], [4.386, 8.223, 7.615], [7.889, 6.964, 14.826], [6.209, 0.022, 7.534], [9.751, 0.828, 9.95], [0.701, 8.116, 7.357], [10.209, 9.089, 5.338], [0.132, 4.092, 10.019], [2.135, 5.43, 12.134], [6.171, 10.5, 5.904], [0.667, 1.459, 7.794], [8.394, 6.397, 10.293], [2.114, 7.064, 12.215], [4.268, 7.346, 10.169], [5.818, 1.536, 5.443], [7.659, 10.104, 5.329], [1.819, 3.884, 8.045], [4.148, 8.184, 5.993], [5.887, 1.155, 8.644], [1.2, 8.951, 6.052], [4.926, 4.071, 5.89], [9.696, 1.158, 8.385], [5.078, 9.391, 5.403], [5.484, 7.234, 13.406], [7.08, 3.866, 11.654], [1.77, 10.483, 6.064], [5.759, 2.565, 7.853], [5.328, 3.698, 18.249], [4.304, 2.464, 23.247], [0.304, 9.468, 21.659], [3.255, 1.53, 13.682], [3.184, 2.035, 18.116], [5.826, 9.352, 19.485], [6.97, 7.714, 22.144], [1.582, 7.791, 19.874], [4.306, 5.963, 23.246], [3.161, 0.715, 23.669], [6.615, 6.376, 17.797], [5.603, 7.712, 23.617], [1.745, 4.012, 19.924], [0.306, 5.966, 21.658], [5.554, 9.467, 21.66], [6.944, 4.353, 20.087], [0.351, 4.214, 23.614], [8.08, 2.464, 21.855], [8.082, 5.964, 21.854], [2.891, 4.012, 18.118], [3.783, 5.872, 18.858], [8.166, 10.076, 15.302], [1.245, 1.755, 15.544], [5.735, 5.775, 19.416], [10.001, 1.009, 17.294], [1.07, 0.791, 19.692], [8.41, 4.214, 23.666], [7.766, 5.729, 16.414], [5.551, 2.465, 21.66], [3.162, 7.715, 23.668], [9.095, 9.318, 18.72], [3.826, 7.473, 16.287], [0.301, 2.463, 21.656], [9.555, 2.463, 23.243], [3.159, 4.215, 23.671], [9.081, 2.123, 14.564], [5.601, 4.213, 23.616], [9.558, 9.463, 23.247], [6.714, 0.655, 19.969], [9.555, 5.963, 23.244], [0.354, 0.715, 23.616], [2.693, 7.526, 18.134], [1.719, 4.214, 22.143], [2.832, 9.465, 21.856], [5.024, 1.032, 12.693], [5.554, 5.964, 21.659], [9.664, 6.161, 16.891], [6.54, 7.635, 20.044], [0.928, 3.108, 17.724], [8.412, 0.716, 23.671], [4.306, 9.464, 23.245], [6.969, 0.714, 22.145], [6.044, 4.959, 15.424], [0.371, 9.368, 19.472], [8.249, 10.44, 17.272], [6.175, 1.458, 14.38], [2.829, 2.465, 21.858], [2.833, 5.963, 21.857], [6.88, 2.53, 19.207], [5.602, 0.716, 23.618], [1.718, 0.714, 22.142], [1.775, 0.925, 17.297], [0.426, 2.167, 11.934], [8.081, 9.465, 21.863], [1.72, 7.714, 22.142], [6.53, 9.382, 17.586], [8.412, 7.712, 23.67], [0.353, 7.716, 23.615], [6.968, 4.214, 22.142], [8.859, 2.75, 19.161], [9.885, 2.811, 16.272], [0.249, 2.661, 19.586], [8.216, 0.566, 12.257], [3.511, 3.954, 15.957], [0.564, 8.286, 13.256], [1.755, 9.657, 14.232], [8.119, 3.771, 16.55], [7.279, 6.814, 13.219], [4.4, 9.814, 14.01], [3.36, 0.224, 16.099], [2.076, 3.3, 14.409], [1.761, 5.858, 17.223], [1.519, 9.352, 17.778], [4.136, 8.241, 12.003], [4.268, 5.864, 14.948], [7.956, 0.887, 14.06], [7.943, 9.094, 10.33], [6.991, 1.563, 17.394], [4.9, 9.22, 16.241], [5.772, 3.039, 16.197], [8.685, 3.494, 11.686], [4.15, 8.93, 18.549], [1.826, 0.969, 10.139]]}, "structure_after_r2SCAN": {"cell_angstrom": [10.5, 10.5, 29.0], "elements": "Si O Si O O Si Si O Si O O O O Si O Si O O O O Si O Si O O Si Si Si O O O O Si O O Si O O O Si O O O Si O Si O O O O O O O Si Si O O O O O O O Si Si Si O Si O O Si O O O Hf O O O Hf Hf O Hf O O O O O O O O O O Hf O O O Hf O O O Hf O O O O O Hf O O O Hf O Hf O Hf Hf O Hf O O O O O Hf Hf O Hf Hf O O O Hf O Hf Hf O O Hf O O O Hf O Hf Hf O O Lu O O Ti O O Lu O O Lu Lu Ti O O Lu Lu O O O", "tags": "000011000110111111111010000111101010110101001101010011001110000000001100122111212212122122211111112122112221221221221211122211112212211221222111111111111111111111111", "positions_angstrom": [[4.75, 7.036, 8.676], [2.42, 5.132, 5.93], [0.911, 1.338, 6.195], [9.968, 1.146, 5.426], [0.397, 9.962, 11.954], [7.316, 5.641, 9.298], [4.015, 5.354, 6.307], [6.361, 6.863, 8.886], [9.177, 10.267, 5.859], [10.314, 8.015, 9.986], [6.054, 9.844, 11.783], [8.077, 5.046, 8.028], [0.471, 4.727, 12.388], [3.05, -0.1, 14.409], [7.049, 5.03, 12.651], [0.422, 5.678, 15.949], [2.454, 4.716, 10.67], [0.625, 6.766, 14.804], [4.322, 0.637, 9.151], [2.164, 8.997, 9.318], [1.457, 4.698, 9.381], [4.184, 5.686, 7.916], [3.005, 10.372, 9.87], [8.884, 2.545, 8.14], [4.571, 6.675, 5.519], [6.017, 2.934, 6.282], [1.333, 4.062, 6.523], [7.372, 10.339, 10.954], [8.811, 7.734, 12.324], [5.957, 2.613, 11.936], [3.589, 10.13, 11.386], [9.097, 10.41, 7.499], [10.197, 3.59, 11.454], [2.568, 8.235, 5.538], [2.959, 4.761, 13.255], [8.727, 3.839, 7.167], [0.374, 4.14, 15.28], [6.925, 0.987, 9.864], [7.56, 3.459, 6.078], [8.88, 7.824, 10.683], [10.188, 4.301, 6.53], [6.62, 4.438, 10.137], [1.618, 2.688, 5.689], [0.97, 7.788, 8.891], [1.348, 6.246, 8.949], [0.493, 0.756, 11.064], [4.386, 8.223, 7.615], [7.732, 6.847, 14.756], [6.209, 0.022, 7.534], [9.776, 0.82, 9.945], [0.701, 8.116, 7.357], [10.209, 9.089, 5.338], [0.058, 4.056, 9.933], [1.99, 5.361, 12.105], [6.171, 10.5, 5.904], [0.667, 1.459, 7.794], [8.38, 6.347, 10.287], [2.028, 6.989, 12.188], [4.236, 7.316, 10.158], [5.818, 1.536, 5.443], [7.659, 10.104, 5.329], [1.819, 3.884, 8.045], [4.148, 8.184, 5.993], [5.887, 1.155, 8.644], [1.2, 8.951, 6.052], [4.926, 4.071, 5.89], [9.696, 1.158, 8.385], [5.078, 9.391, 5.403], [5.364, 7.06, 13.328], [7.022, 3.797, 11.582], [1.77, 10.483, 6.064], [5.759, 2.565, 7.853], [5.296, 3.41, 18.09], [4.254, 2.161, 23.058], [0.254, 9.164, 21.469], [3.282, 1.349, 13.612], [3.121, 1.774, 18.023], [5.818, 9.052, 19.307], [6.92, 7.41, 21.955], [1.554, 7.499, 19.703], [4.257, 5.659, 23.057], [3.111, 0.411, 23.48], [6.487, 6.108, 17.6], [5.553, 7.409, 23.427], [1.688, 3.73, 19.766], [0.256, 5.663, 21.469], [5.505, 9.163, 21.471], [6.917, 4.066, 19.9], [0.302, 3.91, 23.424], [8.03, 2.16, 21.666], [8.033, 5.661, 21.664], [2.833, 3.738, 17.964], [3.723, 5.583, 18.693], [8.276, 9.818, 15.125], [1.223, 1.474, 15.43], [5.675, 5.464, 19.246], [9.966, 0.764, 17.17], [1.026, 0.492, 19.502], [8.361, 3.911, 23.477], [7.647, 5.461, 16.239], [5.502, 2.162, 21.471], [3.113, 7.412, 23.479], [9.07, 9.017, 18.543], [3.777, 7.207, 16.136], [0.251, 2.16, 21.466], [9.506, 2.16, 23.054], [3.11, 3.911, 23.482], [9.103, 1.937, 14.456], [5.552, 3.91, 23.427], [9.509, 9.16, 23.058], [6.696, 0.36, 19.785], [9.506, 5.66, 23.054], [0.304, 0.412, 23.426], [2.661, 7.245, 17.972], [1.669, 3.911, 21.953], [2.783, 9.162, 21.667], [5.046, 0.906, 12.59], [5.505, 5.66, 21.47], [9.54, 5.826, 16.764], [6.496, 7.323, 19.856], [0.895, 2.863, 17.564], [8.363, 0.413, 23.482], [4.256, 9.161, 23.056], [6.919, 0.411, 21.956], [5.984, 4.667, 15.222], [0.341, 9.062, 19.299], [8.249, 10.145, 17.102], [6.222, 1.257, 14.266], [2.78, 2.162, 21.668], [2.784, 5.66, 21.667], [6.853, 2.244, 19.03], [5.553, 0.412, 23.428], [1.669, 0.41, 21.952], [1.739, 0.652, 17.172], [0.431, 2.2, 11.916], [8.031, 9.161, 21.673], [1.671, 7.411, 21.953], [6.532, 9.09, 17.407], [8.362, 7.408, 23.481], [0.304, 7.412, 23.425], [6.919, 3.911, 21.953], [8.835, 2.497, 18.941], [9.798, 2.602, 16.208], [0.211, 2.37, 19.416], [8.254, 0.472, 12.149], [3.439, 3.695, 15.831], [0.47, 8.206, 13.232], [1.875, 9.395, 14.156], [7.989, 3.494, 16.41], [7.18, 6.752, 13.129], [4.457, 9.653, 13.912], [3.405, 0.014, 16.018], [1.994, 3.038, 14.293], [1.665, 5.644, 17.056], [1.486, 9.065, 17.606], [3.987, 8.142, 12.02], [4.203, 5.603, 14.825], [8.002, 0.686, 13.954], [7.96, 9.05, 10.192], [6.967, 1.255, 17.218], [4.889, 8.928, 16.106], [5.737, 2.753, 16.036], [8.61, 3.386, 11.578], [4.142, 8.649, 18.372], [1.846, 0.967, 10.164]]}, "run_times": ["melt and quench of 2 cells with the learned potential PET-MAD, 64 runs (165 atoms): 2,186 to 5,502 s each on 4 vCPUs (AMD EPYC, Intel Xeon).", "r²SCAN relaxation, 128 runs (165 atoms): 105 to 862 s each on 16 vCPUs (AMD EPYC, Intel Xeon).", "HSE06 single point, 4 runs (165 atoms): 472 to 562 s each on 16 vCPUs (AMD EPYC)."]}